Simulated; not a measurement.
{"material": "amorphous SiO₂/largely crystalline HfO₂ with an oxide layer of 50% Dy and 50% Y", "family": "dipole layers between amorphous silica and largely crystalline hafnia", "design": {"dopant": "Dy", "codopant": "Y", "share": 50}, "added_cations_1e14_per_cm2": {"Dy": 3.63, "Y": 3.63}, "method": "Learned potentials made this structure. NEP89 quenched the two films, and PET-MAD relaxed them, and then, with every mass set to 25 u, melted the middle of the stack at 5000 K, held it at 3200 K for 4.5 ps, cooled it to 1400 K in 9 ps and then to 100 K, and relaxed it. r²SCAN in our DFT code at 500 eV (PAW, Γ point, dipole correction) then relaxed it for up to 12 steps, towards 0.12 eV/Å. Atoms tagged 0 stayed where the potentials put them, and those tagged 2 moved as one body. The undoped stacks' and crystalline oxides' values were calculated beforehand in our DFT code, with the same PAW files. A threshold shift is the vacuum step of a blank, which is the same stack with a layer of HfO₂, less this stack's. The learned potential is poor for open 4f shells, so it melted Y in place of Dy, and only the DFT relaxation tells the two apart. There Dy is trivalent, with its 4f electrons held in the core, so their levels are left out of the gap.", "check_against_measurements": "This method missed its check: for six elements, differences between mean shifts were 0.32 V off, where 0.25 was allowed and predicting no change gives 0.44. That supports a large change's direction, and not its size. The other quantities are unchecked. Measured with Dy alone, in other stacks: about −0.25 V from a 1 nm cap, of which an unknown share reached the interface (Van Elshocht et al., Journal of Vacuum Science and Technology B 27, 209, 2009). Measured with Y alone, in other stacks: −0.14 V for 0.1 nm of its oxide, and −0.22 V for 0.7 nm (Zheng et al., IEEE Transactions on Electron Devices, 2022).", "limits": "There is no silicon channel, gate metal or fixed charge, and the layer was put at the interface by hand. The potentials have no explicit long-range electrostatics. PET-MAD's energies favour large dipoles more than r²SCAN's do, so it probably exaggerates differences between layers. The slab's free faces can set its gap. The melt's height is fixed by an assumed volume for each oxide, which the added thickness mostly repeats.", "note": "This is one small glass. Its step scatters from glass to glass by 0.6 to 1.2 V, depending on the layer, so only the mean of many is a prediction. A state's shares are as our DFT code divides it among the atoms, and another division would give other shares.", "caution": "Some of these results are doubtful; see the notes after them.", "zero_of_the_shifts": "The blank only adds HfO₂ to HfO₂, which should shift nothing, yet its vacuum step lies 0.26 ± 0.05 V from that of the stack with no layer, for an unknown cause. So the zero of these shifts is unsure by about that much, and those from the blank were mostly more negative than the measured ones.", "threshold_shift_of_all_cells_V": {"mean": -0.301, "standard_error": 0.07, "cells": 128, "mean_from_the_stack_with_no_layer": -0.036}, "r2SCAN": {"vacuum_step_hafnia_less_silica_eV": -1.006, "slab_gap_eV": 3.904, "highest_filled_state_shares": {"Si": 0.0, "O": 0.96, "Hf": 0.04, "Y": 0.0, "Dy": 0.0}, "lowest_empty_state_shares": {"Si": 0.0, "O": 0.4, "Hf": 0.58, "Y": 0.01, "Dy": 0.02}, "threshold_shift_V": -0.926, "largest_force_left_eV_per_angstrom": 0.09, "dopants": {"Dy": {"effective_coordination_number": 4.85, "oxygen_bond_angstrom": 2.269, "share_of_its_oxygens_on_Si": 0.53, "share_of_its_oxygens_on_Hf": 0.47}, "Y": {"effective_coordination_number": 5.17, "oxygen_bond_angstrom": 2.267, "share_of_its_oxygens_on_Si": 0.39, "share_of_its_oxygens_on_Hf": 0.5}}, "Si_O_Si_bridges": 41, "oxygens_on_one_Si": 14, "O_O_bonds": 0}, "structure_from_the_learned_potentials": {"cell_angstrom": [10.5, 10.5, 29.0], "elements": "Si O O O O Si Si O O O Si O Si O O Si Si O Si Si O O O O O O O Si O O Si O O O O O O O Si O Si Si O O Si O Si O O O O Si O O O O Si O O O Si O O Si O O Si O O Si Si Si O Hf Hf O O O O O O O O Hf O Hf O O O O O Hf O Hf O Hf O O O O O Hf Hf O O Hf Hf O O O O O Hf Hf O O O O Hf Hf O O O O Hf Hf O O O O Hf Hf O O Hf Hf O Hf Hf O O O Hf O Y Y O Dy O Y O O O O Dy O O Dy O O Dy O O Y", "tags": "00000101101101110010101010110010110000110110010101101101111000011010010022122212111111222121212112212111221211122211112212211211122222211221221111111111111111111111", "positions_angstrom": [[2.89, 8.423, 5.611], [7.888, 6.806, 5.959], [8.286, 2.009, 6.937], [9.665, 8.575, 5.463], [4.387, 8.602, 5.035], [6.596, 9.915, 13.132], [6.776, 9.222, 8.492], [4.289, 3.997, 9.186], [2.269, 5.339, 10.257], [8.072, 8.752, 7.628], [1.212, 9.442, 15.642], [10.27, 6.17, 10.227], [1.938, 3.24, 6.678], [6.977, 0.02, 9.426], [6.588, 4.159, 12.806], [9.288, 5.033, 9.617], [1.843, 8.073, 8.152], [3.144, 2.26, 6.198], [7.304, 5.361, 11.901], [1.388, 6.0, 6.153], [5.854, 2.229, 10.347], [4.971, 0.527, 5.446], [2.528, 9.332, 14.702], [1.742, 9.541, 5.254], [1.016, 3.231, 12.732], [8.966, 5.626, 8.147], [7.983, 4.811, 10.532], [6.832, 3.935, 14.394], [0.643, 9.047, 7.611], [0.4, 2.81, 6.374], [9.966, 1.988, 9.879], [2.182, 4.626, 5.915], [1.32, 7.006, 12.101], [7.861, 7.822, 15.54], [7.006, 9.18, 5.201], [5.868, 2.868, 5.89], [1.496, 6.551, 7.684], [10.315, 5.756, 5.855], [1.286, 6.596, 10.542], [6.41, 8.053, 9.557], [8.16, 8.385, 6.034], [7.011, 1.129, 10.598], [8.715, 8.527, 20.329], [10.125, 0.452, 5.983], [8.85, 5.644, 6.524], [8.504, 1.708, 10.517], [0.329, 9.528, 6.073], [1.843, 7.95, 9.761], [4.987, 1.571, 7.949], [10.054, 3.597, 9.609], [2.683, 2.794, 10.753], [9.874, 1.693, 6.955], [0.519, 1.368, 10.927], [5.134, 9.966, 13.871], [2.157, 7.042, 5.175], [6.92, 8.596, 12.192], [5.908, 7.834, 11.09], [6.121, 2.573, 14.898], [8.377, 3.92, 14.756], [5.635, 9.435, 7.365], [4.702, 1.822, 6.357], [6.578, 3.609, 8.251], [3.113, 8.473, 7.228], [1.674, 2.074, 11.84], [3.342, 9.28, 18.191], [1.97, 3.516, 8.263], [2.74, 3.928, 9.619], [10.328, 1.296, 8.44], [8.047, 4.34, 6.06], [5.367, 2.834, 8.949], [7.188, 3.207, 6.782], [5.518, 9.542, 5.752], [3.548, 2.097, 22.137], [0.047, 0.627, 23.53], [0.697, 6.218, 16.573], [7.043, 2.097, 22.141], [5.292, 4.584, 23.907], [5.298, 7.025, 23.958], [7.327, 8.194, 18.131], [5.299, 9.834, 23.903], [7.869, 10.009, 14.083], [8.391, 6.124, 12.77], [9.846, 9.034, 17.93], [1.185, 9.676, 18.478], [6.113, 5.124, 15.339], [4.033, 5.628, 15.327], [0.044, 4.625, 21.95], [0.042, 7.348, 22.144], [0.053, 9.876, 21.946], [10.444, 3.459, 18.23], [1.8, 9.831, 23.901], [9.127, 7.313, 18.77], [3.545, 4.625, 21.951], [3.62, 4.22, 19.646], [0.045, 2.099, 22.144], [7.144, 4.437, 19.674], [3.266, 6.514, 13.822], [3.546, 7.346, 22.147], [8.793, 4.584, 23.905], [3.525, 6.098, 19.239], [7.05, 7.344, 22.138], [0.014, 4.646, 19.85], [6.783, 6.662, 16.722], [2.534, 5.47, 16.587], [1.8, 1.773, 23.953], [3.548, 0.627, 23.528], [9.287, 1.752, 18.844], [8.792, 7.029, 23.965], [7.545, 3.332, 17.961], [6.199, 0.015, 16.797], [8.897, 3.224, 20.286], [3.552, 9.871, 21.946], [7.046, 5.878, 23.534], [8.794, 3.214, 22.432], [5.402, 3.499, 20.253], [1.432, 0.232, 16.661], [0.427, 0.791, 19.243], [10.283, 9.457, 14.93], [7.044, 0.629, 23.532], [8.795, 8.464, 22.429], [4.948, 7.313, 16.239], [1.793, 4.581, 23.906], [8.8, 9.837, 23.897], [5.339, 8.588, 20.295], [9.181, 3.689, 16.517], [1.795, 8.462, 22.429], [0.502, 4.136, 15.738], [1.738, 8.548, 20.177], [0.459, 6.299, 18.712], [5.293, 1.777, 23.96], [5.295, 3.216, 22.432], [5.298, 8.462, 22.431], [1.789, 7.023, 23.959], [7.046, 9.874, 21.949], [0.041, 5.877, 23.535], [7.077, 9.458, 19.792], [1.796, 3.681, 20.251], [1.796, 3.215, 22.43], [3.543, 5.876, 23.537], [8.731, 5.742, 19.989], [8.794, 1.777, 23.959], [7.047, 4.622, 21.95], [3.553, 7.988, 19.659], [6.325, 5.706, 18.46], [4.341, 9.551, 16.143], [5.732, 2.068, 17.059], [2.587, 1.007, 12.645], [4.345, 1.693, 13.766], [3.899, 1.303, 15.842], [8.327, 9.943, 16.274], [9.113, 1.619, 16.796], [7.605, 0.698, 19.138], [3.32, 3.771, 14.648], [4.445, 8.393, 11.339], [1.363, 5.102, 13.593], [6.552, 0.687, 12.095], [6.036, 6.268, 11.446], [9.052, 7.874, 13.78], [0.198, 6.628, 14.708], [8.967, 5.828, 17.081], [2.276, 2.757, 16.42], [1.384, 8.165, 16.706], [3.818, 3.173, 17.925], [2.924, 8.464, 12.752]]}, "structure_after_r2SCAN": {"cell_angstrom": [10.5, 10.5, 29.0], "elements": "Si O O O O Si Si O O O Si O Si O O Si Si O Si Si O O O O O O O Si O O Si O O O O O O O Si O Si Si O O Si O Si O O O O Si O O O O Si O O O Si O O Si O O Si O O Si Si Si O Hf Hf O O O O O O O O Hf O Hf O O O O O Hf O Hf O Hf O O O O O Hf Hf O O Hf Hf O O O O O Hf Hf O O O O Hf Hf O O O O Hf Hf O O O O Hf Hf O O Hf Hf O Hf Hf O O O Hf O Y Y O Dy O Y O O O O Dy O O Dy O O Dy O O Y", "tags": "00000101101101110010101010110010110000110110010101101101111000011010010022122212111111222121212112212111221211122211112212211211122222211221221111111111111111111111", "positions_angstrom": [[2.89, 8.423, 5.611], [7.888, 6.806, 5.959], [8.286, 2.009, 6.937], [9.665, 8.575, 5.463], [4.387, 8.602, 5.035], [6.88, 9.913, 13.109], [6.776, 9.222, 8.492], [4.317, 4.007, 9.154], [2.317, 5.321, 10.269], [8.072, 8.752, 7.628], [1.582, 9.424, 15.632], [10.327, 6.199, 10.21], [1.938, 3.24, 6.678], [6.996, 0.009, 9.441], [6.779, 4.169, 12.815], [9.342, 5.057, 9.612], [1.843, 8.073, 8.152], [3.144, 2.26, 6.198], [7.418, 5.413, 11.926], [1.388, 6.0, 6.153], [5.876, 2.207, 10.349], [4.971, 0.527, 5.446], [2.882, 9.347, 14.667], [1.742, 9.541, 5.254], [1.141, 3.229, 12.689], [8.966, 5.626, 8.147], [8.045, 4.87, 10.536], [7.132, 3.851, 14.364], [0.643, 9.047, 7.611], [0.4, 2.81, 6.374], [10.025, 2.01, 9.88], [2.182, 4.626, 5.915], [1.418, 6.974, 12.116], [8.27, 7.759, 15.524], [7.006, 9.18, 5.201], [5.868, 2.868, 5.89], [1.496, 6.551, 7.684], [10.315, 5.756, 5.855], [1.343, 6.585, 10.551], [6.436, 8.021, 9.524], [8.16, 8.385, 6.034], [7.073, 1.142, 10.589], [9.163, 8.394, 20.284], [10.125, 0.452, 5.983], [8.85, 5.644, 6.524], [8.55, 1.742, 10.477], [0.329, 9.528, 6.073], [1.882, 7.939, 9.76], [4.987, 1.571, 7.949], [10.111, 3.622, 9.615], [2.757, 2.755, 10.69], [9.874, 1.693, 6.955], [0.586, 1.38, 10.919], [5.462, 9.96, 13.912], [2.157, 7.042, 5.175], [7.076, 8.657, 12.074], [6.008, 7.864, 11.084], [6.408, 2.483, 14.814], [8.685, 3.79, 14.702], [5.635, 9.435, 7.365], [4.702, 1.822, 6.357], [6.578, 3.609, 8.251], [3.113, 8.473, 7.228], [1.786, 2.056, 11.817], [3.766, 9.202, 18.157], [1.97, 3.516, 8.263], [2.774, 3.92, 9.598], [10.328, 1.296, 8.44], [8.047, 4.34, 6.06], [5.38, 2.824, 8.954], [7.188, 3.207, 6.782], [5.518, 9.542, 5.752], [4.039, 1.967, 22.083], [0.539, 0.497, 23.476], [1.089, 6.18, 16.536], [7.535, 1.967, 22.088], [5.784, 4.454, 23.853], [5.79, 6.895, 23.904], [7.744, 8.119, 18.083], [5.791, 9.704, 23.849], [8.198, 9.914, 14.008], [8.505, 6.171, 12.794], [10.276, 8.924, 17.912], [1.608, 9.575, 18.476], [6.453, 5.014, 15.364], [4.39, 5.589, 15.269], [0.536, 4.495, 21.896], [0.533, 7.218, 22.091], [0.544, 9.746, 21.892], [10.912, 3.382, 18.127], [2.292, 9.701, 23.847], [9.526, 7.194, 18.72], [4.036, 4.495, 21.898], [4.096, 4.158, 19.614], [0.537, 1.969, 22.09], [7.621, 4.328, 19.627], [3.543, 6.461, 13.789], [4.037, 7.216, 22.093], [9.285, 4.454, 23.852], [3.984, 6.032, 19.208], [7.541, 7.214, 22.085], [0.487, 4.535, 19.786], [7.171, 6.6, 16.682], [2.918, 5.415, 16.538], [2.291, 1.643, 23.9], [4.04, 0.497, 23.474], [9.762, 1.661, 18.748], [9.283, 6.899, 23.911], [7.99, 3.241, 17.899], [6.572, -0.014, 16.758], [9.39, 3.107, 20.214], [4.043, 9.741, 21.893], [7.537, 5.748, 23.48], [9.285, 3.084, 22.378], [5.874, 3.394, 20.197], [1.815, 0.178, 16.673], [0.882, 0.708, 19.222], [10.654, 9.426, 14.915], [7.536, 0.499, 23.479], [9.287, 8.334, 22.376], [5.334, 7.249, 16.175], [2.285, 4.451, 23.852], [9.291, 9.707, 23.844], [5.821, 8.487, 20.245], [9.578, 3.618, 16.432], [2.286, 8.332, 22.376], [0.889, 4.106, 15.647], [2.197, 8.435, 20.146], [0.877, 6.212, 18.651], [5.785, 1.647, 23.906], [5.786, 3.086, 22.378], [5.79, 8.332, 22.377], [2.281, 6.893, 23.906], [7.538, 9.744, 21.895], [0.532, 5.747, 23.481], [7.552, 9.367, 19.757], [2.275, 3.592, 20.185], [2.288, 3.085, 22.376], [4.034, 5.746, 23.483], [9.206, 5.622, 19.953], [9.285, 1.647, 23.905], [7.538, 4.492, 21.897], [4.022, 7.924, 19.624], [6.803, 5.636, 18.449], [4.721, 9.507, 16.101], [6.087, 2.042, 16.984], [2.739, 1.037, 12.631], [4.582, 1.622, 13.727], [4.228, 1.264, 15.828], [8.704, 9.886, 16.238], [9.566, 1.544, 16.709], [8.121, 0.574, 19.061], [3.636, 3.718, 14.592], [4.552, 8.441, 11.34], [1.685, 5.012, 13.609], [6.731, 0.736, 12.128], [6.126, 6.311, 11.517], [9.437, 7.831, 13.744], [0.529, 6.58, 14.684], [9.356, 5.734, 17.013], [2.639, 2.725, 16.426], [1.789, 8.11, 16.645], [4.236, 3.159, 17.866], [3.057, 8.369, 12.757]]}, "notes_on_the_results": {"known_limit": "Where our DFT code holds a lanthanide's 4f shell in the core, it uses pslibrary's PAW files with an added f projector. That projector was set by agreement with VASP, so a repeat in VASP isn't wholly independent. "}, "run_times": ["melt and quench of 2 cells with the learned potential PET-MAD, 64 runs (164 atoms): 2,441 to 5,552 s each on 4 vCPUs (AMD EPYC, Intel Xeon).", "r²SCAN relaxation in our DFT code, 128 runs (164 atoms): 108 to 2,228 s each on 16 vCPUs (AMD EPYC, Intel Xeon).", "HSE06 single point in our DFT code, 4 runs (164 atoms): 458 to 1,429 s each on 16 vCPUs (AMD EPYC, Intel Xeon)."]}